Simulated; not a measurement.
{"formula": "MgCu4In", "space_group": "F-43m", "property": "shifts of the vibrations at Γ with pressure", "method": {"name": "harmonic modes at Γ, from force constants by perturbation theory in r²SCAN, in cells with 2% less and more volume, with the shape and atoms relaxed", "program": "The DFT code, with our own scripts for the modes and their slopes", "known_error": "In our only test on a metal, Sb, the slope was nearly twice the measured one, while in 14 insulators without moments, half of 62 measured slopes, all under 10 cm⁻¹ per GPa, were met within 0.4."}, "notes": ["A Grüneisen parameter is −d ln ν/d ln V, and a slope is that times the frequency over the bulk modulus, both at zero pressure and 0 K.", "In our tests, two codes' Grüneisen parameters differed by up to 0.15 for lines above 170 cm⁻¹, and mostly by up to 0.4 for those from 90 to 150, and none under 90 was compared. For a line near 90 cm⁻¹ that pressure softens fast, they were −5.9 and −4.4.", "In our tests on 20 non-magnetic metals in r²SCAN, 1.5 times the k-points along each axis changed the highest line's Grüneisen parameter by 3% or less in 18, and by 10 and 14% in the other two.", "The k-points can move a metal's low modes far: in our tests a denser mesh raised one by half in one metal, and made a large imaginary one real in another."], "caution": "Some of these results are doubtful; see the notes after them.", "structure": {"cell": {"a": 6.987}, "sites": [["Mg", "4a", 0, 0, 0], ["Cu", "16e", 0.6253, 0.6253, 0.6253], ["In", "4c", 0.25, 0.25, 0.25]], "relaxed_in": "r²SCAN", "starting_structure": "a calculated one from the Materials Project"}, "values": {"highest_mode_slope_cm-1_per_GPa": 6.0, "highest_mode_gruneisen_parameter": 2.21, "least_gruneisen_parameter_of_modes_from_50_cm-1": 0.9, "modes": [{"frequency_cm-1": 97, "symmetry": "T1", "allowed_in": "neither Raman nor infrared", "gruneisen_parameter": 0.9, "slope_cm-1_per_GPa": 0.7, "kinetic_energy_and_motion": "Cu 100%"}, {"frequency_cm-1": 117, "symmetry": "T2", "allowed_in": "Raman and infrared", "gruneisen_parameter": 2.4, "slope_cm-1_per_GPa": 2.5, "kinetic_energy_and_motion": "In 65%, Cu 34%"}, {"frequency_cm-1": 167, "symmetry": "E", "allowed_in": "Raman", "gruneisen_parameter": 2.3, "slope_cm-1_per_GPa": 3.4, "kinetic_energy_and_motion": "Cu 100%"}, {"frequency_cm-1": 211, "symmetry": "T2", "allowed_in": "Raman and infrared", "gruneisen_parameter": 1.89, "slope_cm-1_per_GPa": 3.5, "kinetic_energy_and_motion": "Mg 66%, Cu 29%"}, {"frequency_cm-1": 227, "symmetry": "T2", "allowed_in": "Raman and infrared", "gruneisen_parameter": 2.23, "slope_cm-1_per_GPa": 4.5, "kinetic_energy_and_motion": "Cu 73%, Mg 27%"}, {"frequency_cm-1": 306, "symmetry": "A1", "allowed_in": "Raman", "gruneisen_parameter": 2.21, "slope_cm-1_per_GPa": 6.0, "kinetic_energy_and_motion": "Cu 100%"}], "bulk_modulus_GPa": 113}, "ground_state": {"method": "r²SCAN", "program": "dft", "energy_above_hull_meV_per_atom": 0, "magnetic_order": "none"}, "notes_on_the_results": {"notes": ["If it's really a metal, free electrons largely hide the infrared lines.", "A separate calculation of its harmonic spectrum, by frozen waves, found no imaginary mode at its own wavevectors."]}, "run_times": {"this_property": ["r²SCAN relaxation in a fixed cell, 3 runs (6 atoms, 1,024 k-points): from 7 s (2 steps) to 13 s (3 steps) on 4 vCPUs (AMD EPYC), summing to 30 s.", "r²SCAN DFPT Γ-point phonons with their ground state, 3 runs (6 atoms, 1,024 k-points): 2.8 to 4.0 min each on 16 vCPUs (AMD EPYC), summing to 10 min.", "Together these used 2.8 vCPU-hours."]}}